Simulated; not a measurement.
{"formula": "BaCaBi3", "space_group": "Pnna", "property": "Bader charges", "method": {"name": "r²SCAN+rVV10, with Bader's analysis of the density", "program": "our DFT code", "known_error": "In our tests on over 100 crystals, our DFT code's and VASP's mean charges of an element differed by 0.01 e in the median, and by about 0.3 e at most, in perchlorates, where our DFT code's match a calculation with all the electrons."}, "notes": ["Sites are numbered by element in the order of the structure's list, and are given only where an element's atoms differ by 0.05 e or more.", "A Bader charge is not an oxidation state: in a salt it's usually smaller, and in an alloy it also counts how the atoms share the space.", "Our own script averages the atoms' charges, and gives any maximum of the density on a bond between two like atoms of a non-metal or metalloid to those atoms.", "Electrons between the atoms, as in an electride, count as an atom's unless the density has a maximum there.", "The values leave out spin–orbit coupling."], "structure": {"cell": {"a": 15.205, "b": 6.869, "c": 6.682}, "sites": [["Ba", "4c", 0.25, 0, 0.0478], ["Ca", "4d", 0.501, 0.25, 0.25], ["Bi", "4d", 0.0528, 0.25, 0.25], ["Bi", "8e", 0.1463, 0.5525, 0.9336]], "relaxed_in": "r²SCAN+rVV10", "starting_structure": "a calculated one from the Alexandria database"}, "values": {"mean_charges_e": {"Ba": 1.24, "Ca": 1.39, "Bi": -0.88}, "charges_of_unlike_sites_e": {"Bi1": -0.93, "Bi2": -0.85}, "mean_basin_volumes_Å3": {"Ba": 29.4, "Ca": 16.1, "Bi": 43.0}}, "ground_state": {"method": "r²SCAN+rVV10", "program": "our DFT code", "energy_above_hull_meV_per_atom": 12, "magnetic_order": "none"}, "run_times": {"this_property": ["Our DFT code, r²SCAN+rVV10 single point with Bader charges (20 atoms, 144 k-points): 25 s on 16 vCPUs (AMD EPYC)."]}}